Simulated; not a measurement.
{"formula": "ScTaFe4", "space_group": "F-43m", "property": "magnetocrystalline anisotropy and orbital moments", "method": {"name": "r²SCAN with spin–orbit coupling, by second variation with a local stand-in for r²SCAN's exchange–correlation kernel in the spins' response", "program": "dft", "known_error": "We haven't tested its orbital moments against measurements."}, "notes": ["Orbital moments are means over a site's atoms, within atomic spheres, in second variation, and positive where parallel to the atom's spin.", "The finest k-mesh has 432 points, with 58 empty bands and a smearing of 0.1 eV.", "The remaining notes are on the crystal's structure and ground state.", "r²SCAN puts the magnetic metals Cr, Fe and Co too low in energy beside many of their compounds, so one that has been made can seem unstable, most of all where that element is among its competing phases.", "The magnetic orders were compared without spin–orbit coupling, which is strong on Ta, and can change which is lowest.", "r²SCAN can give a metal moments that are too large, or that the real one lacks, and can choose the wrong order."], "structure": {"cell": {"a": 6.941}, "sites": [["Sc", "4a", 0, 0, 0], ["Ta", "4c", 0.25, 0.25, 0.25], ["Fe", "16e", 0.625, 0.625, 0.625]], "relaxed_in": "r²SCAN", "starting_structure": "a calculated one from the Alexandria database"}, "values": {"anisotropy_constant_MJ_per_m3": null, "spin_magnetisation_T": 1.01, "orbital_moments_μB": {"spins along a": {"Sc": -0.009, "Ta": -0.035, "Fe": 0.047}}}, "ground_state": {"method": "r²SCAN", "program": "dft", "energy_above_hull_meV_per_atom": 10, "magnetic_order": "ferrimagnetic"}, "notes_on_the_results": {"notes": ["Spin–orbit coupling is added to the collinear state by second variation. In r²SCAN the spin moments within atomic spheres are Sc −0.47, Ta −0.87, Fe 2.44 μB.", "The crystal and its order are cubic, so to second order in the coupling no direction is favoured. The fourth-order constant that is left isn't calculated. In a metal it is usually some hundredths of a MJ/m³, but can be much more where an atom has a large orbital moment."]}, "run_times": {"this_property": ["r²SCAN single point with force-theorem magnetic anisotropy (6 atoms, 432 k-points, spin-polarised): 33 s on 4 vCPUs (AMD EPYC)."]}}